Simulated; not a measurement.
{"formula": "LaNb7O19", "space_group": "P321", "property": "orbital make-up of the electronic states", "method": {"name": "r²SCAN, with Löwdin's projections of the states", "program": "our DFT code", "known_error": "In our tests on 61 crystals, our DFT code and VASP agreed within 0.05 eV on a centre and 1 point on a share nine times in ten, but another choice of orbitals often changes a share by 10 to 60% of itself, and typically moves a centre by 0.1 eV, or by 0.3 for an early metal's d and 0.7 for a metal's p."}, "notes": ["Our DFT code projects the states on free atoms' orbitals, made orthogonal by Löwdin's method, and our own script averages over energy, so counts and shares are approximate.", "A shell's centre is the mean energy of the middle 80% of its filled states, over all its element's atoms, and its marks are the means around their 10% and 90% points. Its count includes its share of the bonds, so a formally empty shell has one too.", "What a shell has below the lowest energy that is counted, as in the 2s bands of N, O and F, is left out, so its count can be short.", "Energies are from the valence-band top, and states are counted down to −12 eV. A shell may have gaps between its marks, so its centre is a mean and needn't be a level. Weight in a distant band can pull a mark far out, and the centre too.", "The shares of the highest filled and the lowest empty state are means over any states that are degenerate with them. Those within 0.3 eV can differ, since a flatter band nearby can outweigh that state.", "The rest of the states lies in shells that aren't named, such as most elements' outer s, or in no orbital, as between the atoms. Most metals' empty p shells aren't projected on, so their neighbours' counts and shares take in part of that weight.", "The d shell of La is wide enough to take in part of the neighbours' states, so its weight in the filled states can be too high.", "The f shell of La is empty in the free atom, so its count is mixed in from other states, and its weight in the filled states depends much on the projection.", "The remaining notes are on the crystal's structure and ground state.", "The gap in r²SCAN is typically 20 to 30% too narrow, by our tests."], "structure": {"cell": {"a": 6.254, "c": 20.111}, "sites": [["La", "2d", "1/3", "2/3", 0.1537], ["Nb", "2d", "1/3", "2/3", 0.8414], ["Nb", "3e", 0.6448, 0, 0], ["Nb", "3f", 0.3591, 0, 0.5], ["Nb", "6g", 0.0004, 0.3591, 0.3124], ["O", "2d", "1/3", "2/3", 0.0226], ["O", "2d", "1/3", "2/3", 0.2854], ["O", "2d", "1/3", "2/3", 0.5111], ["O", "2d", "1/3", "2/3", 0.6821], ["O", "3e", 0.2429, 0, 0], ["O", "3f", 0.7569, 0, 0.5], ["O", "6g", -0.0002, 0.7545, 0.6928], ["O", "6g", 0.0349, 0.4132, 0.4032], ["O", "6g", 0.0537, 0.4287, 0.7908], ["O", "6g", 0.0575, 0.6207, 0.9058]], "relaxed_in": "r²SCAN", "starting_structure": "a measured one from the Crystallography Open Database"}, "values": {"filled_shells": {"La 5d": {"electrons_per_atom": 1.0, "centre_eV": -3.08, "lower_mark_eV": -5.1, "upper_mark_eV": -1.3}, "La 4f": {"electrons_per_atom": 0.2, "centre_eV": -2.01, "lower_mark_eV": -4.2, "upper_mark_eV": -0.9}, "Nb 4d": {"electrons_per_atom": 2.4, "centre_eV": -3.93, "lower_mark_eV": -5.5, "upper_mark_eV": -1.8}, "O 2p": {"electrons_per_atom": 4.8, "centre_eV": -2.54, "lower_mark_eV": -5.0, "upper_mark_eV": -0.7}}, "shares_within_0.3_eV_of_the_valence_band_top_percent": {"O 2p": 96, "Nb 4d": 2, "the rest": 2}, "shares_within_0.3_eV_of_the_conduction_band_bottom_percent": {"Nb 4d": 91, "O 2p": 7, "the rest": 2}, "shares_of_the_highest_filled_state_percent": {"O 2p": 95, "Nb 4d": 3, "the rest": 2}, "shares_of_the_lowest_empty_state_percent": {"Nb 4d": 93, "O 2p": 5, "the rest": 2}}, "ground_state": {"method": "r²SCAN", "program": "our DFT code", "energy_above_hull_meV_per_atom": 0, "magnetic_order": "none"}, "run_times": {"this_property": ["Our DFT code, r²SCAN single point with density of states (54 atoms, 75 k-points, 300-point k-mesh for the density of states): 2.1 min on 16 vCPUs (AMD EPYC)."]}}